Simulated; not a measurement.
{"formula": "Ni3(P2O7)2", "space_group": "P2_1/c", "property": "relaxed structure and formation energy", "method": {"name": "r²SCAN+U (U = 2.4 eV on Ni)", "program": "dft", "known_error": "On oxides and halides with a U in our tests, it missed measured formation enthalpies by 0.03 eV per atom and volumes by 1% on average. Its competing phases and elements may have used any of our builds. Put on one zero, their energies agreed within 0.13 meV per atom in nine of ten, but about one magnetic run in fifty ended in another state."}, "notes": ["A learned potential took the relaxation's first steps, and DFT finished it. No distortion of lower symmetry was looked for, except any that an order of spins or orbitals brings, so the crystal may be unstable against one.", "The hull is built from a list of measured and predicted phases of these elements, in the same method. Most of those were relaxed by a learned potential and then loosely by DFT, which in a few left the potential's cell as it was.", "The energies of the metals with a U, and of O₂, F₂ and Cl₂, each have a shift that is fitted to measured formation enthalpies.", "A label such as Ni1 counts that element's sites, in the structure's order.", "The formation energy is relative to Ni's fitted energy, black P (measured enthalpies usually start from red P or else from white P, which lies higher) and O₂'s fitted energy.", "r²SCAN+U can choose the wrong magnetic order, or give one to a crystal that really has none."], "caution": "Some of these results are doubtful; see the notes after them.", "structure": {"cell": {"a": 6.989, "b": 7.823, "c": 9.256, "beta": 110.27}, "sites": [["Ni", "2a", 0, 0, 0], ["Ni", "4e", 0.1869, 0.1261, 0.5224], ["P", "4e", 0.1092, 0.7165, 0.8012], ["P", "4e", 0.4044, 0.0463, 0.2948], ["O", "4e", -0.0096, 0.7168, 0.6257], ["O", "4e", 0.026, 0.5834, 0.8877], ["O", "4e", 0.1408, 0.6138, 0.3775], ["O", "4e", 0.2777, 0.1189, 0.1386], ["O", "4e", 0.3212, 0.6422, 0.8045], ["O", "4e", 0.3823, 0.1515, 0.4271], ["O", "4e", 0.371, 0.5178, 0.1811]], "relaxed_in": "r²SCAN+U (U = 2.4 eV on Ni)", "before_relaxation": {"source": "a calculated one from the Alexandria database", "space_group": "P2_1/c", "cell": {"a": 7.3, "b": 7.891, "c": 9.429, "beta": 110.6}, "sites": [["Ni", "2a", 0, 0, 0], ["Ni", "4e", 0.1851, 0.1282, 0.5256], ["P", "4e", 0.1152, 0.7081, 0.8025], ["P", "4e", 0.4012, 0.0494, 0.2931], ["O", "4e", 0.0048, 0.7088, 0.6296], ["O", "4e", 0.0327, 0.5791, 0.888], ["O", "4e", 0.1374, 0.619, 0.3748], ["O", "4e", 0.2707, 0.1149, 0.1358], ["O", "4e", 0.3277, 0.6388, 0.8157], ["O", "4e", 0.3662, 0.1675, 0.4107], ["O", "4e", 0.3831, 0.5267, 0.1794]]}}, "values": {"formation_energy_eV_per_atom": -1.959, "energy_above_hull_meV_per_atom": 91, "band_gap_eV": 0.0, "states_at_fermi_level_per_eV_per_atom": 0.06, "unenhanced_sommerfeld_coefficient_mJ_per_K2_per_mol_of_atoms": 0.13, "density_g_per_cm3": 3.67, "volume_Å3_per_atom": 11.3, "magnetic_order": "ferromagnetic", "kind_of_order_is_decided_in_this_method": false, "net_moment_μB_per_formula_unit": 4.0, "dimensions_of_bonding": 3, "is_polar": false, "nearest_neighbours_Å": {"P–O": 1.48, "Ni–O": 1.88}, "neighbours": {"Ni1": "6 O (2 at 1.95, 2 at 2.07 and 2 at 2.13 Å) [NiO₆ octahedron, angles 77 to 103°]", "Ni2": "6 O at 1.88 to 2.25 Å [NiO₆ octahedron, uneven bonds, angles 77 to 99°]", "P1 and P2": "4 O at 1.48 to 1.60 Å", "O1, O2 and O4": "1 P at 1.52 to 1.55 Å and 2 Ni at 1.94 to 2.25 Å", "O3, O6 and O7": "1 P at 1.48 to 1.53 Å and 1 Ni at 1.88 to 1.95 Å (P–O–Ni 125 to 131°)", "O5": "2 P at 1.58 and 1.60 Å (134° apart)"}, "shortest_distances_of_other_pairs_Å": {"Ni–Ni": 3.18}, "lowest_mixture_of_other_formulas": [{"formula": "Ni2P2O7", "space_group": "P2_1/c", "share_of_atoms": 0.524, "formation_energy_eV_per_atom": -2.1, "structure_is_from": "the Materials Project"}, {"formula": "NiP2O6", "space_group": "C2/c", "share_of_atoms": 0.429, "formation_energy_eV_per_atom": -2.218, "structure_is_from": "our own calculations"}, {"formula": "O2", "share_of_atoms": 0.048}], "energy_above_that_mixture_meV_per_atom": 91}, "notes_on_the_results": {"notes": ["The states at the Fermi level are averaged over about 0.1 eV. Its bands overlap so little that this average may be what gives it most of them, so they and the Sommerfeld coefficient are only rough.", "Through its 6 O, each Ni shares edges with 2 Ni, and corners with 6 P. Through its 4 O, P1 shares corners with 5 Ni and 1 P (P–O–P 134°). Through its 4 O, P2 shares corners with 4 Ni and 1 P (P–O–P 134°).", "Another structure of this formula, one built by analogy with a form of Fe₃P₄O₁₄, in space group P-1, lies 59 meV per atom above the crystal.", "The magnetic order is undecided, since the lowest states are too close to rank with confidence.", "Occupations of the d shells' natural orbitals, out of 1 for each spin, with U = 2.4 eV on Ni: Ni1, majority 1.00 × 3, 0.99, 0.95 and minority 1.00 × 3, 0.15, 0.11; Ni2, majority 1.00 × 2, 0.99 × 2, 0.75 and minority 1.00 × 3, 0.23, 0.14.", "The electrons with a U may settle in several states, and this is the lowest that a search found in this cell.", "Any gap is under 0.05 eV, as the valence and conduction bands touch or nearly do.", "The crystal comes out as a metal with its U, which suits insulators: a U favours moments, and an order of charges or orbitals that would open a gap can be missed."]}, "run_times": {"relaxation_and_ground_state": ["The learned potential PET-OMat, first guess at the structure, which DFT may not use (42 atoms): 18 s on 4 vCPUs (AMD EPYC).", "r²SCAN+U single point, 43 runs: from 9 s (42 atoms, 12 k-points, spin-polarised, light settings) to 2.5 min (84 atoms, 96 k-points, spin-polarised) on 16 vCPUs (AMD EPYC), summing to 37 min.", "r²SCAN+U search for the lowest filling of the orbitals, 2 runs (42 atoms, 6 k-points, spin-polarised, light settings): 49 s to 4.8 min each on 4 vCPUs (AMD EPYC).", "r²SCAN+U relaxation, 7 runs: from 22 s (42 atoms, 72 k-points, 2 steps) to 7.1 min (84 atoms, 48 k-points, spin-polarised, 16 steps) on 16 vCPUs (AMD EPYC), summing to 14 min.", "r²SCAN+U single point with band energies, 4 runs (42 atoms, 192 k-points, spin-polarised): from 67 s (bands at 9 k-points) to 2.5 min (bands at 164 k-points) on 16 vCPUs (AMD EPYC), summing to 6.6 min.", "Together these used 16 vCPU-hours."]}}